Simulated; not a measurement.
{"formula": "Hf2VCo3", "space_group": "R-3m", "property": "electric field gradients and quadrupole couplings", "method": {"name": "r²SCAN", "program": "dft", "known_error": "In our tests on 74 crystals, 83 quadrupole couplings of various elements lay typically 10% from the measured ones, and within 25% four times in five, though small ones can be far off."}, "notes": ["The gradients are for atoms at rest. Vzz is the tensor's principal value of largest size. A coupling is the size of eQVzz/h, for the isotope's tabulated quadrupole moment Q (Stone, IAEA, INDC(NDS)-0833, 2021).", "Spin–orbit coupling is left out, which can move the gradients at and beside Hf. In our tests it moved some heavy elements' by next to nothing, and Bi's in Bi₂Se₃ by over half.", "The remaining notes are on the crystal's structure and ground state.", "r²SCAN puts the magnetic metals Cr, Fe and Co too low in energy beside many of their compounds, so one that has been made can seem unstable, most of all where that element is among its competing phases."], "caution": "Some of these results are doubtful; see the notes after them.", "values": {"sites": {"Hf": {"Vzz_1e21_V_per_m2": 10.4, "asymmetry": 0.0, "isotope": "177Hf", "quadrupole_coupling_size_MHz": 846, "highest_NQR_line_MHz": 181}, "V": {"Vzz_1e21_V_per_m2": 0.11, "asymmetry": 0.0, "Vzz_axis": "along c", "isotope": "51V", "quadrupole_coupling_size_MHz": 0.137, "highest_NQR_line_MHz": 0.029}, "Co": {"Vzz_1e21_V_per_m2": -2.98, "asymmetry": 0.87, "isotope": "59Co", "quadrupole_coupling_size_MHz": 30.2, "highest_NQR_line_MHz": 5.94}}}, "structure": {"cell": {"a": 5.03, "c": 11.347}, "sites": [["Hf", "6c", 0, 0, 0.3721], ["V", "3a", 0, 0, 0], ["Co", "9d", 0.5, 0, 0.5]], "relaxed_in": "r²SCAN", "starting_structure": "a calculated one, made by putting other elements into a structure from the Materials Project or the Crystallography Open Database and relaxing it with the learned potential PET-OMat"}, "ground_state": {"method": "r²SCAN", "program": "dft", "energy_above_hull_meV_per_atom": 65, "magnetic_order": "none"}, "notes_on_the_results": {"notes": ["By Löwdin's projections, V's d orbitals hold 4.01 electrons, and dxy + dx²−y² − (dxz + dyz)/2 − dz² is +0.05, with z along the axis of Vzz. These counts move charge from anions to cations, so they compare only between sites with like neighbours, and to about 0.03 electron. A positive imbalance makes Vzz more positive, but uneven p orbitals, which aren't counted, often outweigh it.", "At Hf and Co, a coarser mesh of k-points may change the gradient by up to a quarter, or by 0.04 × 10²¹ V/m² where it is small.", "Where the asymmetry is near 1, Vzz's sign and axis say little."]}, "run_times": {"this_property": ["r²SCAN single point with electric field gradients (6 atoms, 17×17×17 k-mesh): 19 s on 16 vCPUs (AMD EPYC).", "r²SCAN single point with electric field gradients (6 atoms, 2,646 k-points): 40 s on 4 vCPUs (AMD EPYC).", "r²SCAN single point (6 atoms, 11×11×11 k-mesh): 27 s on 4 vCPUs (AMD EPYC).", "Together these used 9.5 vCPU-minutes."]}}